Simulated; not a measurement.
{"defect": "a dangling bond on Si, backed by three O", "passivant": "Al in place of the Si", "place": "4.6 Å into the amorphous SiO₂ from interface 1, the Si face, (0001), of 4H-SiC under SiO₂", "stack": "SiO₂ on the polar faces of 4H-SiC", "series": ["one dangling bond's passivants (at H189, a dangling bond on Si, backed by three O) in a stack of SiO₂ on the polar faces of 4H-SiC, by the passivant", "Al in place of the Si on the dangling bonds in a stack of SiO₂ on the polar faces of 4H-SiC"], "model": "The clean cell has 282 atoms and is 11.1 × 11.1 Å in the plane. It repeats 15 Å of 4H-SiC and 11 Å of amorphous SiO₂, with no vacuum. In the plane the 4H-SiC has r²SCAN's lattice constant (a = 3.078 Å). The film is one small, fully bonded network of about 2.2 g/cm³, which stands in for the glass. Interface 1 has 11 Si–O bonds to the film, with one C adatom on three Si. Interface 2 has eight C–Si and three C–O bonds to the film. The cell is one of 48 networks that were annealed by switching bonds under a model of springs, with eight H atoms on chosen sorts of site. The learned potential PET-MAD relaxed the lowest, and r²SCAN chose among eight for a low energy, a clean gap, a small field in the channel and a usual density. The cell was aged until 47 anneals and pushes with PET-MAD proposed nothing that r²SCAN put 0.01 eV lower. r²SCAN then relaxed its atoms and its period. A real interface has many local structures, and this is only one.", "method": "Plane-wave PAW DFT in our DFT code, with waves that fade out about a cutoff of 510 eV and end at 561, the one k-point (¼, ¼, ¼) and 0.01 eV of Gaussian smearing. The meta-GGA r²SCAN and the screened hybrid HSE06 each relaxed all the atoms, at a fixed lattice. The learned potential PET-MAD, which knows no charge, relaxed 12 starts of the bare defect and 15 with the passivant, and proposed their forms. Rough neutral single points, and then the relaxed states' orbitals, suggested which charges could be stable with the Fermi level between about -1.6 and 4.7 eV on HSE06's scale below. No charge past ±4 was tried, nor past ±2 in a cell that differs from the clean one only by an O atom or an added H. r²SCAN relaxed the likeliest forms, and any that were built by rule, with the charge +1, 0 or −1 when bare and 0 or −1 with the passivant. HSE06 relaxed the lowest of them, and further starts. Each charge's lowest state was then solved again with a free spin and a search for lower electronic states. A charge counts only if it stays at the defect, and its periodic images are removed by this study's own solution of Komsa and Pasquarello's model for layered dielectrics. The single points are only of the charges that HSE06 holds. So small a cell can't show a shallow level. A layer's band edges are calculated apart, in the same functional on a k-mesh, and lined up by the potential at its inner atoms. They are the bulk material's, and lack a thin layer's confinement, though a monolayer's are those of the lone sheet. A crystal's have r²SCAN's shift from spin–orbit coupling, which nothing else has, and a glass's lie in the tails of its bands. No energy has vibrations or temperature.", "known_errors": "Against 10 measured activation energies of H₂'s reaction with dangling bonds and of the H's loss, with zero-point terms, HSE06 was 0.35 eV off on average (16% of their size). That missed our marks, but beat predicting no change between like cases. The others' mean misses were: HISS 0.36 eV (17%), r²SCAN 0.39 eV (18%). At the Si and Ge of a channel, its barriers counted from H₂ in the gas were on average 0.33 eV too low (21%), and its energies to free an H atom 0.48 eV too high (18%). Some of the measured barriers count from H₂ dissolved in the oxide, which could move that first error by 0.1 eV (6%) either way. Those are all in Si, SiGe, SiC or SiO₂, and no other material's, passivant's or step's energy was checked. r²SCAN's anharmonic X–H stretches were on average 2.6% from 12 measured ones, some of them on free surfaces. That failed our check, as it did no better between like cases than predicting no change. Against 10 measured levels of dangling bonds at Si and SiC under SiO₂, HSE06 was 0.58 eV off on average (28% of the gap). That failed our check, as it did no better between like cases than predicting no change. On Si its +1/0 levels were on average 0.31 eV too low (28%), and its 0/−1 levels 0.13 eV too high (12%). On SiC those of a C adatom over a second-layer C, which may not be the measured centre, were 2.01 eV too high (62%). On the hollow site, which was tried afterwards, its +1/0 level was 0.43 eV too low (13%), and its 0/−1 level 0.92 eV too high (28%). Against 46 measured levels of main-group defects in bulk crystals, placed in the middle of such stacks' channels, HSE06 gave a value for 43, and was 0.13 eV off on average (7% of the gap). That missed our marks, but beat predicting no change between like cases. Against 24 measured levels of transition metals placed likewise, HSE06 was 0.18 eV off on average (13% of the gap). That passed our check. Against 9 measured levels in insulators, which are less surely assigned, HSE06 gave a value for 7, and was 0.54 eV off on average (8% of the insulator's calculated gap), mostly too low. That missed our marks, but beat predicting no change between like cases. Against 36 measured valence offsets at insulators, HSE06 was 0.73 eV off on average (36% of their size), mostly too low. That missed our marks, but beat predicting no change between like cases. HSE06's isotropic hyperfine couplings were a median of 22% from 9 measured ones. That missed our marks, but beat predicting no change between like cases. This stack's HSE06 barrier for holes from 4H-SiC into amorphous SiO₂, at its (0001) face, is 0.64 eV (23%) under the median of 4 laboratories' measurements, which span 1.1 eV. This stack's HSE06 barrier for electrons from the valence edge of 4H-SiC into amorphous SiO₂, at its (0001) face, is 0.72 eV (12%) under one laboratory's measurement. A 4×4 k-mesh moved r²SCAN's formation energies of seven defects by up to 0.03 eV (about 1%) in a stack on Si that is 12 Å wide, and a Si vacancy's by 0.18 eV (about 5%) in one of 11 Å. The search for forms had one round unless the method says two, and it can miss a lower one, above all in a glass. After one round, a harder search put some charge over 0.1 eV lower in r²SCAN in 18 of 70 random defects, by 0.55 eV on average (19% of those formation energies) and up to 1.3. After two, a third round did so in 8 of 50 others, by 0.47 eV on average (23% of those formation energies) and up to 1.0. A state with fewer than two unpaired electrons had our DFT code's light search for lower electronic states, and its standard one lowered none of 180 such states. In 139 defects, VASP's r²SCAN levels on the same structures differed by 0.02 eV on average (0.8% of the first layer's HSE06 gap). In 73 cases drawn at random, a wider search from another seed found a passivated form over 0.1 eV lower in r²SCAN for 21, by up to 3.44 eV (74% of its binding energy). In 69 cases, VASP's r²SCAN binding energy on the same structures differed by 0.03 eV on average (0.5%).", "notes": ["Bare: The defect may have further levels in its own layer's wider gap, since a charge whose orbital lies in the bands of 4H-SiC can't be kept on it here.", "With the passivant: None of the other charges that were tried gave HSE06 a deep level in that range. This cell can't show a shallow level.", "With the passivant: The defect may have further levels in its own layer's wider gap, since a charge whose orbital lies in the bands of 4H-SiC can't be kept on it here."], "conventions": "Edges, levels and orbitals count from each functional's own valence edge of 4H-SiC, where that layer comes nearest to the bare defect. A built-in field makes that edge vary with depth, which moves any energy that changes the charge. A binding energy is what it takes to remove the passivant, and a reaction energy is negative where passivation gives energy off. A solid element has its r²SCAN structure, a dense k-mesh, and no spin unless it's Cr, Mn, Fe, Co or Ni. A hybrid's energy for a metal is a doubtful zero, as the program often warned there of an unstable state, and its search lowered Co and Ni by 0.1 to 0.3 eV an atom. An energy at an edge or at mid-gap has the Fermi level there in 4H-SiC, and each defect in its lowest held charge. Atoms keep their numbers in the clean stack, added ones follow those, and z runs across the layers. Each near atom is at its periodic image nearest the defect, so a bond may cross the cell's edge. An IAO charge is an atom's charge in our DFT code's intrinsic atomic orbitals.", "band_edges_eV": {"HSE06": {"4H-SiC": {"valence": 0.0, "conduction": 3.13}, "amorphous SiO₂": {"valence": -2.35, "conduction": 5.12}}, "HISS": {"4H-SiC": {"valence": 0.0, "conduction": 3.67}, "amorphous SiO₂": {"valence": -2.7, "conduction": 5.84}}, "TASK": {"4H-SiC": {"valence": 0.0, "conduction": 2.96}, "amorphous SiO₂": {"valence": -2.17, "conduction": 6.33}}, "r²SCAN": {"4H-SiC": {"valence": 0.0, "conduction": 2.6}, "amorphous SiO₂": {"valence": -1.92, "conduction": 4.44}}, "G₀W₀ from HSE06, in the bulk crystal, on HSE06's scale, with no like correction to the defect's levels": {"known_error": "G₀W₀'s edges aren't shown to be better than the hybrids'. It has no vertex terms or vibrations, its gap of Si is 1.41 eV, or 26% over the 1.12 measured at room temperature, and a start from r²SCAN made seven crystals' gaps 6 to 15% narrower.", "4H-SiC": {"valence": -0.68, "conduction": 3.01}}}, "reaction_energy_at_mid-gap_eV": {"exchanging atoms with fcc Al and Si": {"HSE06": -1.28, "HISS": -1.28, "r²SCAN": -1.55}}, "effect on the gap of 4H-SiC": {"bare, it has a deep level in the gap; with the passivant, it is neutral across the gap": ["HSE06", "HISS", "r²SCAN"]}, "lowest_held_charges_as_the_Fermi_level_rises_through_that_gap": {"bare": {"HSE06": ["+1", "0", "−1"], "HISS": ["+1", "0", "−1"], "TASK": ["+1", "0"], "r²SCAN": ["+1", "0"]}, "passivated": {"HSE06": ["0"], "HISS": ["0"], "r²SCAN": ["0"]}}, "charge_transition_levels_eV": {"bare": {"+1/0": {"HSE06": 2.06, "HISS": 2.41, "TASK": 1.52, "r²SCAN": 1.5}, "0/−1": {"HSE06": 3.11, "HISS": 3.63, "TASK": 3.08, "r²SCAN": 2.72}}, "passivated": "No deep level was found."}, "agreement_of_the_functionals": {"all_give_the_reaction_with_the_elements_one_sign": true, "all_give_one_effect_on_the_gap": true}, "bare_at_mid-gap_in_HSE06": [{"charge": "+1", "net_spin_moment_mu_B": 0, "atoms": [{"atom": "Si188", "bonds_angstrom": {"O274": 1.558, "O224": 1.594, "O276": 1.622, "O244": 1.756}, "bond_angles_degrees": [87.5, 101.1, 113.5, 114.1, 117.6, 117.8], "iao_charge": 1.84, "iao_charge_in_the_clean_stack": 1.55}], "new_bonds_angstrom": {"Si188–O244": 1.76}, "largest_move_of_a_host_atom_angstrom": {"within 5 Å": 0.95, "beyond": 0.1}, "included_correction_for_periodic_images_eV": 0.2}], "passivated_in_HSE06": [{"charge": "0", "net_spin_moment_mu_B": 0, "atoms": [{"atom": "Al283", "bonds_angstrom": {"O274": 1.66, "O224": 1.714, "O276": 1.736, "O244": 1.963}, "bond_angles_degrees": [82.2, 95.1, 109.4, 116.5, 119.3, 121.4], "iao_charge": 1.43}], "new_bonds_angstrom": {"O224–Al283": 1.71, "O244–Al283": 1.96, "O274–Al283": 1.66, "O276–Al283": 1.74}, "largest_move_of_a_host_atom_angstrom": {"within 5 Å": 0.58, "beyond": 0.27}, "included_correction_for_periodic_images_eV": 0.0, "near_atoms_angstrom": {"Al283": [0.0, 0.0, 0.0], "O274": [-1.04, -1.21, 0.45], "O224": [-0.12, 0.67, -1.57], "O276": [0.8, 0.85, 1.28], "O244": [1.8, -0.74, -0.26], "Si203": [2.26, 0.62, 0.68], "Si205": [-1.32, 0.3, -2.54], "O248": [-2.59, -0.01, -1.58], "Si199": [-1.94, -2.46, 0.13], "Si200": [2.06, -2.37, -0.59], "O247": [2.58, 1.92, -0.23], "O245": [0.29, 3.42, -0.04], "O278": [0.95, -2.87, -1.65], "H182": [2.18, -0.19, -2.81], "O227": [1.79, -3.21, 0.75], "O230": [-1.07, -1.02, -3.46], "O232": [-1.62, -3.19, -1.3]}}], "charges_tried_and_not_held_with_the_passivant": {"HSE06": {"−1": "an electron lay in the stack's own empty states, wholly or in part"}, "r²SCAN": {"−1": "an electron lay in the stack's own empty states, wholly or in part"}}, "run_times": ["r²SCAN relaxation in our DFT code, 6 runs (281 to 282 atoms): 48 to 122 s each on 16 vCPUs (AMD EPYC).", "search of the defect's forms with the learned potential PET-MAD, 2 runs (281 atoms): 264 to 356 s each on 16 vCPUs (AMD EPYC).", "r²SCAN single point with a search for lower states in our DFT code, 4 runs (281 to 282 atoms): 100 to 136 s each on 16 vCPUs (AMD EPYC).", "r²SCAN rough single points on the proposed forms in our DFT code, 3 runs (281 atoms): 19 to 189 s each on 16 vCPUs (AMD EPYC, Intel Xeon).", "HSE06 relaxation in our DFT code (282 atoms): 221 s on 16 vCPUs (AMD EPYC).", "HSE06 single point with a search for lower states in our DFT code, 4 runs (281 to 282 atoms): 29 to 39 s each on one H200.", "HSE06 relaxation in our DFT code, 3 runs (281 atoms): 17 to 24 s each on one H200.", "HISS single point with a search for lower states in our DFT code, 4 runs (281 to 282 atoms): 45 to 70 s each on one H200.", "TASK single point with a search for lower states in our DFT code, 4 runs (281 to 282 atoms): 84 to 143 s each on 16 vCPUs (AMD EPYC).", "r²SCAN relaxation in our DFT code, 3 runs (281 atoms): 10 to 21 s each on one H100.", "r²SCAN single point with a search for lower states in our DFT code (281 atoms): 11 s on one H100.", "HSE06 relaxation in our DFT code, 2 runs (281 atoms): 17 to 29 s each on one H100.", "HSE06 single point with a search for lower states in our DFT code (281 atoms): 33 s on one H100.", "HISS single point with a search for lower states in our DFT code (281 atoms): 45 s on one H100."]}